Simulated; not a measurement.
{"series": "Crystals in Pm-3m with 1 Au and 1 X in the primitive cell: Hall coefficients", "what_changes": "the element X, and at times its site or the structure's type", "about": "These values are gathered from the members' own records, and the series may have further members that aren't given here. A pair of members is compared in the methods that have both. The methods disagree on it if two put it in opposite orders, each by more than any stated margin, and it's otherwise too close to tell if one is within that margin. Signs are counted likewise. A percentage is null where the mean size is within the margin. Agreement between methods doesn't show that they're right.", "quantities": [{"quantity": "the mean weak-field Hall coefficient at 295 K, for equal mean free paths, in 1e-10 m³/C", "methods_and_checks": ["Plane-wave PAW DFT, on perfect crystals at zero pressure, some of which may really be disordered, or stable only at another pressure or temperature. The main method is r²SCAN. Every method takes the main one's 0 K lattice. The transport is semiclassical, and the scattering isn't calculated: all states are assumed to have equal paths. The mean is a third of the Hall tensor's trace, and is negative for electrons. Our Hall coefficients missed their lab check, which was fixed beforehand for equal paths. In 15 nonmagnetic compounds at room temperature, two of them silicides and none an aluminide, the main method's differed from the measured ones by a median 59%, with one sign wrong, and 5 of 14 elements' signs were wrong too. For equal times the compounds' differed by 57%, with no sign wrong. With the phonons' own scattering they differed by 39%, with no sign wrong, in the 14 that gave a value. Most of the measurements are of films or were read off figures, and three doubtful ones were left out. Other studies of three of our worst misses, which we looked for only afterwards, differ from those used by up to tenfold and lie nearer to ours, so these figures may overstate our errors up to twofold."], "members": [{"member": "MgAu (Pm-3m)", "r²SCAN": -0.37, "PBEsol": -0.376, "LAK": -0.387, "HSE06": -0.247, "r²SCAN with spin–orbit coupling": -0.27}, {"member": "ScAu (Pm-3m)", "note": "In HSE06 the program warned of a possible lower state, with a gap or unpaired spins, though true metals can get that warning too. None was searched for. Its lattice has imaginary harmonic phonons at 295 K in r²SCAN and PBEsol, of up to 2.9i meV. Whether the real crystal keeps this structure wasn't calculated. In PBEsol the program warned that its phonons hadn't converged with their meshes.", "r²SCAN": 0.582, "PBEsol": 0.047, "LAK": 0.574, "HSE06": 0.567, "r²SCAN with spin–orbit coupling": 0.518}, {"member": "AuZn (Pm-3m)", "note": "Its lattice has imaginary harmonic phonons at 295 K in PBEsol and RPBE, of up to 1.2i meV. Whether the real crystal keeps this structure wasn't calculated.", "r²SCAN": 0.426, "PBEsol": 0.419, "LAK": 0.424, "HSE06": 0.462, "r²SCAN with spin–orbit coupling": 0.394}, {"member": "YAu (Pm-3m)", "note": "In HSE06 the program warned of a possible lower state, with a gap or unpaired spins, though true metals can get that warning too. None was searched for. In r²SCAN its bands' parts of the mean Hall coefficient for equal paths nearly cancel, so unequal scattering could change even its sign.", "r²SCAN": 0.675, "PBEsol": 0.859, "LAK": 0.502, "HSE06": 0.52, "r²SCAN with spin–orbit coupling": 0.161}, {"member": "AuCd (Pm-3m)", "note": "Its lattice has imaginary harmonic phonons at 295 K in r²SCAN, PBEsol and RPBE, of up to 3.2i meV. Whether the real crystal keeps this structure wasn't calculated. The mean Hall coefficient's sign depends on the scattering: r²SCAN's for equal paths is the opposite of that for equal times, and so may be wrong.", "r²SCAN": 0.412, "PBEsol": 0.421, "LAK": 0.397, "HSE06": 0.475, "r²SCAN with spin–orbit coupling": 0.392}, {"member": "LuAu (Pm-3m)", "note": "In HSE06 the program warned of a possible lower state, with a gap or unpaired spins, though true metals can get that warning too. None was searched for.", "r²SCAN": 0.714, "PBEsol": 0.682, "LAK": 0.725, "HSE06": 0.71, "r²SCAN with spin–orbit coupling": 0.642}], "agreement": {"margin": 0.05, "all methods": {"on_each_member's_sign": {"agree": 5, "disagree": 0, "too_close_to_tell": 1}, "on_each_pair's_order": {"agree": 8, "disagree": 6, "too_close_to_tell": 1}}, "PBEsol against r²SCAN": {"on_each_member's_sign": {"agree": 5, "disagree": 0, "too_close_to_tell": 1}, "on_each_pair's_order": {"agree": 11, "disagree": 2, "too_close_to_tell": 2}, "mean_difference": -0.0645, "mean_absolute_difference_as_percent_of_the_mean_size": 24.3, "mean_absolute_difference_in_changes_between_members_as_percent_of_their_mean_size": 58.4}, "LAK against r²SCAN": {"on_each_member's_sign": {"agree": 6, "disagree": 0}, "on_each_pair's_order": {"agree": 12, "disagree": 1, "too_close_to_tell": 2}, "mean_difference": -0.034, "mean_absolute_difference_as_percent_of_the_mean_size": 7.1, "mean_absolute_difference_in_changes_between_members_as_percent_of_their_mean_size": 15.3}, "HSE06 against r²SCAN": {"on_each_member's_sign": {"agree": 6, "disagree": 0}, "on_each_pair's_order": {"agree": 11, "disagree": 0, "too_close_to_tell": 4}, "mean_difference": 0.008, "mean_absolute_difference_as_percent_of_the_mean_size": 12.5, "mean_absolute_difference_in_changes_between_members_as_percent_of_their_mean_size": 26.1}, "r²SCAN with spin–orbit coupling against r²SCAN": {"on_each_member's_sign": {"agree": 6, "disagree": 0}, "on_each_pair's_order": {"agree": 10, "disagree": 3, "too_close_to_tell": 2}, "mean_difference": -0.1, "mean_absolute_difference_as_percent_of_the_mean_size": 25.2, "mean_absolute_difference_in_changes_between_members_as_percent_of_their_mean_size": 51.2}}}, {"quantity": "the mean weak-field Hall coefficient at 295 K, for equal relaxation times, in 1e-10 m³/C", "methods_and_checks": ["Plane-wave PAW DFT, on perfect crystals at zero pressure, some of which may really be disordered, or stable only at another pressure or temperature. The main method is r²SCAN. Every method takes the main one's 0 K lattice. The transport is semiclassical, and the scattering isn't calculated: all states are assumed to have equal times. The mean is a third of the Hall tensor's trace, and is negative for electrons. Our Hall coefficients missed their lab check, which was fixed beforehand for equal paths. In 15 nonmagnetic compounds at room temperature, two of them silicides and none an aluminide, the main method's differed from the measured ones by a median 59%, with one sign wrong, and 5 of 14 elements' signs were wrong too. For equal times the compounds' differed by 57%, with no sign wrong. With the phonons' own scattering they differed by 39%, with no sign wrong, in the 14 that gave a value. Most of the measurements are of films or were read off figures, and three doubtful ones were left out. Other studies of three of our worst misses, which we looked for only afterwards, differ from those used by up to tenfold and lie nearer to ours, so these figures may overstate our errors up to twofold."], "members": [{"member": "MgAu (Pm-3m)", "r²SCAN": -0.591, "PBEsol": -0.595, "LAK": -0.616, "HSE06": -0.437, "r²SCAN with spin–orbit coupling": -0.486}, {"member": "ScAu (Pm-3m)", "note": "In HSE06 the program warned of a possible lower state, with a gap or unpaired spins, though true metals can get that warning too. None was searched for. Its lattice has imaginary harmonic phonons at 295 K in r²SCAN and PBEsol, of up to 2.9i meV. Whether the real crystal keeps this structure wasn't calculated. In PBEsol the program warned that its phonons hadn't converged with their meshes.", "r²SCAN": 0.391, "PBEsol": 0.39, "LAK": 0.366, "HSE06": 0.308, "r²SCAN with spin–orbit coupling": 0.51}, {"member": "AuZn (Pm-3m)", "note": "Its lattice has imaginary harmonic phonons at 295 K in PBEsol and RPBE, of up to 1.2i meV. Whether the real crystal keeps this structure wasn't calculated.", "r²SCAN": 0.143, "PBEsol": 0.153, "LAK": 0.131, "HSE06": 0.147, "r²SCAN with spin–orbit coupling": 0.083}, {"member": "YAu (Pm-3m)", "note": "In HSE06 the program warned of a possible lower state, with a gap or unpaired spins, though true metals can get that warning too. None was searched for. In r²SCAN its bands' parts of the mean Hall coefficient for equal paths nearly cancel, so unequal scattering could change even its sign.", "r²SCAN": 0.53, "PBEsol": 0.864, "LAK": 0.38, "HSE06": 0.604, "r²SCAN with spin–orbit coupling": 0.522}, {"member": "AuCd (Pm-3m)", "note": "Its lattice has imaginary harmonic phonons at 295 K in r²SCAN, PBEsol and RPBE, of up to 3.2i meV. Whether the real crystal keeps this structure wasn't calculated. The mean Hall coefficient's sign depends on the scattering: r²SCAN's for equal paths is the opposite of that for equal times, and so may be wrong.", "r²SCAN": -0.064, "PBEsol": -0.023, "LAK": -0.116, "HSE06": 0.001, "r²SCAN with spin–orbit coupling": -0.086}, {"member": "LuAu (Pm-3m)", "note": "In HSE06 the program warned of a possible lower state, with a gap or unpaired spins, though true metals can get that warning too. None was searched for.", "r²SCAN": 0.797, "PBEsol": 1.0, "LAK": 0.746, "HSE06": 0.736, "r²SCAN with spin–orbit coupling": 0.727}], "agreement": {"margin": 0.05, "all methods": {"on_each_member's_sign": {"agree": 5, "disagree": 0, "too_close_to_tell": 1}, "on_each_pair's_order": {"agree": 14, "disagree": 0, "too_close_to_tell": 1}}, "PBEsol against r²SCAN": {"on_each_member's_sign": {"agree": 5, "disagree": 0, "too_close_to_tell": 1}, "on_each_pair's_order": {"agree": 15, "disagree": 0}, "mean_difference": 0.0972, "mean_absolute_difference_as_percent_of_the_mean_size": 23.6, "mean_absolute_difference_in_changes_between_members_as_percent_of_their_mean_size": 26.0}, "LAK against r²SCAN": {"on_each_member's_sign": {"agree": 6, "disagree": 0}, "on_each_pair's_order": {"agree": 14, "disagree": 0, "too_close_to_tell": 1}, "mean_difference": -0.0525, "mean_absolute_difference_as_percent_of_the_mean_size": 12.5, "mean_absolute_difference_in_changes_between_members_as_percent_of_their_mean_size": 8.9}, "HSE06 against r²SCAN": {"on_each_member's_sign": {"agree": 5, "disagree": 0, "too_close_to_tell": 1}, "on_each_pair's_order": {"agree": 15, "disagree": 0}, "mean_difference": 0.0255, "mean_absolute_difference_as_percent_of_the_mean_size": 17.5, "mean_absolute_difference_in_changes_between_members_as_percent_of_their_mean_size": 18.4}, "r²SCAN with spin–orbit coupling against r²SCAN": {"on_each_member's_sign": {"agree": 6, "disagree": 0}, "on_each_pair's_order": {"agree": 14, "disagree": 0, "too_close_to_tell": 1}, "mean_difference": 0.0107, "mean_absolute_difference_as_percent_of_the_mean_size": 15.3, "mean_absolute_difference_in_changes_between_members_as_percent_of_their_mean_size": 16.2}}}, {"quantity": "the mean weak-field Hall coefficient at 295 K, for the phonons' own scattering, in 1e-10 m³/C", "methods_and_checks": ["Plane-wave PAW DFT, on perfect crystals at zero pressure, some of which may really be disordered, or stable only at another pressure or temperature. The main method is r²SCAN. The linearised Boltzmann equation was solved at 295 K, at each functional's own 0 K lattice and without spin–orbit coupling, with harmonic phonons and their couplings from density-functional perturbation theory. It leaves out thermal expansion, anharmonicity, defects and all other scattering. The mean is a third of the Hall tensor's trace, and is negative for electrons. Our Hall coefficients missed their lab check, which was fixed beforehand for equal paths. In 15 nonmagnetic compounds at room temperature, two of them silicides and none an aluminide, the main method's differed from the measured ones by a median 59%, with one sign wrong, and 5 of 14 elements' signs were wrong too. For equal times the compounds' differed by 57%, with no sign wrong. With the phonons' own scattering they differed by 39%, with no sign wrong, in the 14 that gave a value. Most of the measurements are of films or were read off figures, and three doubtful ones were left out. Other studies of three of our worst misses, which we looked for only afterwards, differ from those used by up to tenfold and lie nearer to ours, so these figures may overstate our errors up to twofold."], "members": [{"member": "MgAu (Pm-3m)", "r²SCAN": -0.412, "PBEsol": -0.315, "RPBE": -0.658}, {"member": "ScAu (Pm-3m)", "note": "In HSE06 the program warned of a possible lower state, with a gap or unpaired spins, though true metals can get that warning too. None was searched for. Its lattice has imaginary harmonic phonons at 295 K in r²SCAN and PBEsol, of up to 2.9i meV. Whether the real crystal keeps this structure wasn't calculated. In PBEsol the program warned that its phonons hadn't converged with their meshes. There's no value in r²SCAN and PBEsol.", "RPBE": 0.761}, {"member": "AuZn (Pm-3m)", "note": "Its lattice has imaginary harmonic phonons at 295 K in PBEsol and RPBE, of up to 1.2i meV. Whether the real crystal keeps this structure wasn't calculated. In r²SCAN the program warned that its phonons hadn't converged with their meshes. There's no value in PBEsol and RPBE.", "r²SCAN": 0.513}, {"member": "YAu (Pm-3m)", "note": "In HSE06 the program warned of a possible lower state, with a gap or unpaired spins, though true metals can get that warning too. None was searched for. In r²SCAN the program puts the Hall tensor's numerical error at over 5%.", "r²SCAN": 0.129, "PBEsol": 0.706, "RPBE": 0.813}, {"member": "AuCd (Pm-3m)", "note": "Its lattice has imaginary harmonic phonons at 295 K in r²SCAN, PBEsol and RPBE, of up to 3.2i meV. Whether the real crystal keeps this structure wasn't calculated. There's no value in r²SCAN, PBEsol and RPBE."}, {"member": "LuAu (Pm-3m)", "note": "In HSE06 the program warned of a possible lower state, with a gap or unpaired spins, though true metals can get that warning too. None was searched for.", "r²SCAN": 0.876, "PBEsol": 0.868, "RPBE": 1.06}], "agreement": {"margin": 0.05, "all methods": {"on_each_member's_sign": {"agree": 3, "disagree": 0}, "on_each_pair's_order": {"agree": 3, "disagree": 0}}, "RPBE against r²SCAN": {"on_each_member's_sign": {"agree": 3, "disagree": 0}, "on_each_pair's_order": {"agree": 3, "disagree": 0}, "mean_difference": 0.207, "mean_absolute_difference_as_percent_of_the_mean_size": 78.6, "mean_absolute_difference_in_changes_between_members_as_percent_of_their_mean_size": 72.2}, "PBEsol against r²SCAN": {"on_each_member's_sign": {"agree": 3, "disagree": 0}, "on_each_pair's_order": {"agree": 3, "disagree": 0}, "mean_difference": 0.222, "mean_absolute_difference_as_percent_of_the_mean_size": 48.1, "mean_absolute_difference_in_changes_between_members_as_percent_of_their_mean_size": 45.4}}}, {"quantity": "the transverse magnetoresistance at 295 K, in 10 T and for a path of 10 nm, in %", "methods_and_checks": ["Plane-wave PAW DFT, on perfect crystals at zero pressure, some of which may really be disordered, or stable only at another pressure or temperature. The main method is r²SCAN. Every method takes the main one's 0 K lattice. The transport is semiclassical, and the scattering isn't calculated: all states are assumed to have equal paths. It's a mean over three axes at right angles, and has no lab check."], "members": [{"member": "MgAu (Pm-3m)", "r²SCAN": 0.55, "PBEsol": 0.55, "LAK": 0.53, "HSE06": 0.62, "r²SCAN with spin–orbit coupling": 0.54}, {"member": "ScAu (Pm-3m)", "note": "In HSE06 the program warned of a possible lower state, with a gap or unpaired spins, though true metals can get that warning too. None was searched for. Its lattice has imaginary harmonic phonons at 295 K in r²SCAN and PBEsol, of up to 2.9i meV. Whether the real crystal keeps this structure wasn't calculated. In PBEsol the program warned that its phonons hadn't converged with their meshes.", "r²SCAN": 0.74, "PBEsol": 0.77, "LAK": 0.8, "HSE06": 0.86, "r²SCAN with spin–orbit coupling": 0.52}, {"member": "AuZn (Pm-3m)", "note": "Its lattice has imaginary harmonic phonons at 295 K in PBEsol and RPBE, of up to 1.2i meV. Whether the real crystal keeps this structure wasn't calculated.", "r²SCAN": 0.39, "PBEsol": 0.4, "LAK": 0.38, "HSE06": 0.39, "r²SCAN with spin–orbit coupling": 0.33}, {"member": "YAu (Pm-3m)", "note": "In HSE06 the program warned of a possible lower state, with a gap or unpaired spins, though true metals can get that warning too. None was searched for.", "r²SCAN": 0.65, "PBEsol": 0.6, "LAK": 0.72, "HSE06": 0.76, "r²SCAN with spin–orbit coupling": 0.37}, {"member": "AuCd (Pm-3m)", "note": "Its lattice has imaginary harmonic phonons at 295 K in r²SCAN, PBEsol and RPBE, of up to 3.2i meV. Whether the real crystal keeps this structure wasn't calculated.", "r²SCAN": 0.44, "PBEsol": 0.43, "LAK": 0.45, "HSE06": 0.42, "r²SCAN with spin–orbit coupling": 0.4}, {"member": "LuAu (Pm-3m)", "note": "In HSE06 the program warned of a possible lower state, with a gap or unpaired spins, though true metals can get that warning too. None was searched for.", "r²SCAN": 0.84, "PBEsol": 0.85, "LAK": 0.88, "HSE06": 0.88, "r²SCAN with spin–orbit coupling": 0.62}], "agreement": {"margin": 0.01, "all methods": {"on_each_member's_sign": {"agree": 6, "disagree": 0}, "on_each_pair's_order": {"agree": 12, "disagree": 3}}, "PBEsol against r²SCAN": {"on_each_member's_sign": {"agree": 6, "disagree": 0}, "on_each_pair's_order": {"agree": 15, "disagree": 0}, "mean_difference": -0.00167, "mean_absolute_difference_as_percent_of_the_mean_size": 3.0, "mean_absolute_difference_in_changes_between_members_as_percent_of_their_mean_size": 14.5}, "LAK against r²SCAN": {"on_each_member's_sign": {"agree": 6, "disagree": 0}, "on_each_pair's_order": {"agree": 15, "disagree": 0}, "mean_difference": 0.025, "mean_absolute_difference_as_percent_of_the_mean_size": 5.8, "mean_absolute_difference_in_changes_between_members_as_percent_of_their_mean_size": 21.2}, "HSE06 against r²SCAN": {"on_each_member's_sign": {"agree": 6, "disagree": 0}, "on_each_pair's_order": {"agree": 15, "disagree": 0}, "mean_difference": 0.0533, "mean_absolute_difference_as_percent_of_the_mean_size": 10.0, "mean_absolute_difference_in_changes_between_members_as_percent_of_their_mean_size": 32.6}, "r²SCAN with spin–orbit coupling against r²SCAN": {"on_each_member's_sign": {"agree": 6, "disagree": 0}, "on_each_pair's_order": {"agree": 12, "disagree": 3}, "mean_difference": -0.138, "mean_absolute_difference_as_percent_of_the_mean_size": 23.0, "mean_absolute_difference_in_changes_between_members_as_percent_of_their_mean_size": 63.1}}}]}